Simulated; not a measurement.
{"formula": "NaAl(PO4)F", "space_group": "C2/c", "property": "Seebeck coefficient against doping and temperature", "of": {"carriers": "electrons"}, "method": {"name": "Boltzmann equation at a constant relaxation time, on HSE06's bands with spin–orbit coupling, as our own script fitted them to its levels and r²SCAN's", "program": "The DFT code and BoltzTraP2 26.3.1", "known_error": "In our only tests with gaps over 1 eV in r²SCAN, on three oxides and TiCoSb, whose gaps reach 2.2 eV, it fell short of all 14 measured coefficients, typically by a third."}, "notes": ["BoltzTraP2 interpolated the bands from 140 k-points that symmetry leaves distinct, and misses further points near the edges by about 1 meV.", "Each mass is that of one parabolic band with as many electrons and the same conductivity or Seebeck coefficient.", "The values without an axis are for grains of all orientations side by side. In so low a symmetry the axes are the conductivity's principal ones, which are found anew at each doping and temperature.", "While one sign of carrier conducts, the coefficient depends on how the relaxation time changes with energy, and not on its length. The second set of values has scattering in proportion to the density of states, which in doped crystals missed measurements by more, nearly always falling short, and sometimes had the wrong sign.", "The highest power factor is sought among the dopings of 10¹⁷ to 10²¹ per cm³ that give the coefficient the carriers' own sign, and leave the Fermi level within 0.5 eV of the gap.", "Doping only moves the Fermi level in the static crystal's bands, which is crude at 10²¹ per cm³. Phonon drag and polarons are left out, and whether the crystal can be so doped or so heated isn't calculated.", "The remaining notes are on the crystal's structure and ground state.", "The gap in r²SCAN is typically 20 to 30% too narrow, by our tests."], "caution": "Some of these results are doubtful; see the notes after them.", "structure": {"cell": {"a": 6.414, "b": 8.228, "c": 6.879, "beta": 115.46}, "sites": [["Na", "4e", 0, 0.332, 0.25], ["Al", "4a", 0, 0, 0], ["P", "4e", 0, 0.6828, 0.25], ["O", "8f", 0.0947, 0.2095, 0.6217], ["O", "8f", 0.1916, 0.43, 0.9027], ["F", "4e", 0, 0.07, 0.25]], "relaxed_in": "r²SCAN", "starting_structure": "a measured one from the Crystallography Open Database"}, "values": {"net_doping_per_cm3": [1e+18, 1e+19, 1e+20, 1e+21], "seebeck_coefficient_microvolt_per_K": {"300 K": [-398, -207, -65, null], "600 K": [-487, -292, -119, null], "900 K": [-540, -344, -160, null]}, "seebeck_coefficient_with_scattering_by_density_of_states_microvolt_per_K": {"300 K": [-349, -166, -43, null], "600 K": [-440, -246, -85, null], "900 K": [-492, -296, -120, null]}, "seebeck_coefficient_by_axis_microvolt_per_K": {"best conducting": {"300 K": [-398, -208, -65, null], "600 K": [-487, -292, -119, null], "900 K": [-540, -344, -160, null]}, "second": {"300 K": [-398, -207, -65, null], "600 K": [-487, -292, -119, null], "900 K": [-541, -344, -161, null]}, "third": {"300 K": [-398, -207, -65, null], "600 K": [-487, -292, -119, null], "900 K": [-540, -344, -160, null]}}, "conductivity_over_relaxation_time_1e18_per_ohm_m_s": {"300 K": [0.059, 0.59, 5.7, null], "600 K": [0.058, 0.57, 5.6, null], "900 K": [0.057, 0.56, 5.5, null]}, "conductivity_over_relaxation_time_by_axis_1e18_per_ohm_m_s": {"best conducting": {"300 K": [0.06, 0.6, 5.8, null], "600 K": [0.059, 0.59, 5.7, null], "900 K": [0.058, 0.58, 5.7, null]}, "second": {"300 K": [0.06, 0.6, 5.8, null], "600 K": [0.059, 0.59, 5.7, null], "900 K": [0.058, 0.58, 5.6, null]}, "third": {"300 K": [0.056, 0.56, 5.4, null], "600 K": [0.055, 0.55, 5.4, null], "900 K": [0.054, 0.54, 5.3, null]}}, "fermi_level_above_the_conduction_band_bottom_eV": {"300 K": [-0.05, 0.02, 0.16, null], "600 K": [-0.16, -0.04, 0.15, null], "900 K": [-0.29, -0.11, 0.12, null]}, "conductivity_mass_in_electron_masses": {"300 K": [0.48, 0.48, 0.5, null], "600 K": [0.49, 0.49, 0.5, null], "900 K": [0.5, 0.5, 0.51, null]}, "seebeck_mass_in_electron_masses": {"300 K": [0.47, 0.48, 0.48, null], "600 K": [0.48, 0.48, 0.48, null], "900 K": [0.48, 0.48, 0.48, null]}, "highest_power_factor_over_relaxation_time_1e10_W_per_m_K2_s": {"300 K": 2.9, "600 K": 8.0, "900 K": 15}, "doping_at_that_power_factor_per_cm3": {"300 K": 3e+19, "600 K": 8e+19, "900 K": 1e+20}, "seebeck_coefficient_at_that_power_factor_microvolt_per_K": {"300 K": -130, "600 K": -131, "900 K": -134}, "gap_of_these_bands_eV": 7.74}, "ground_state": {"method": "r²SCAN", "program": "dft", "energy_above_hull_meV_per_atom": 0, "magnetic_order": "none"}, "notes_on_the_results": {"notes": ["The bands are r²SCAN's, corrected by a fit to HSE06's own levels at 50 k-points. Near the edges the fit misses a point that is left out of it by about 1 meV, on average.", "The bands have a gap of 7.74 eV, against a gap of 6.60 eV in r²SCAN with spin–orbit coupling.", "Within 0.3 eV of their bottom, the conduction bands have minima at Γ (one valley).", "A null Seebeck coefficient at one doping is where the Fermi level would lie over 0.5 eV beyond the gap, which wasn't calculated."]}, "run_times": {"this_property": ["r²SCAN+SOC single point with band energies, 4 runs (16 atoms, 63 k-points): from 8 s (bands at 5 k-points) to 22 s (bands at 88 k-points) on 16 vCPUs (AMD EPYC), summing to 53 s.", "Gaussian-process model of a hybrid's correction to the bands, 3 runs: 1 to 2 s each on 4 vCPUs (Intel Xeon), summing to 4 s.", "HSE06+SOC single point with band energies, 2 runs (16 atoms, 24 k-points, light settings): 58 s (bands at 17 k-points) and 69 s (bands at 22 k-points) on 16 vCPUs (AMD EPYC).", "BoltzTraP2, band interpolation and Boltzmann transport (16 atoms, 7 bands, 140 irreducible k-points): 6 s on 4 vCPUs (Intel Xeon).", "BoltzTraP2, band interpolation and search for valleys (16 atoms, 7 bands, 140 irreducible k-points): 3 s on 4 vCPUs (Intel Xeon).", "Together these used 49 vCPU-minutes."]}}